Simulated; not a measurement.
{"formula": "Bi4O5I2", "space_group": "P2_1", "property": "refractive index and optical absorption", "method": {"name": "r²SCAN with spin–orbit coupling, by independent particles, with the shift that would give HSE06's gap without the coupling, and without excitons, local fields or phonons", "program": "dft", "known_error": "In our tests it missed 15 measured gaps of compounds of Tl, Pb or Bi by 0.4 eV on average, mostly too low, and eight refractive indices were 4% too high."}, "notes": ["Each transition is smeared by 0.1 eV, which limits how well an onset is placed.", "The remaining notes are on the crystal's structure and ground state.", "With spin–orbit coupling a gap in r²SCAN is usually too narrow, so it needn't be nearer the real one than the gap without."], "caution": "The crystal's structure or ground state is in some doubt; see the notes after the results.", "structure": {"cell": {"a": 11.437, "b": 5.74, "c": 15.093, "beta": 100.44}, "sites": [["Bi", "2a", 0.0745, 0, 0.2132], ["Bi", "2a", 0.0891, 0.0294, 0.957], ["Bi", "2a", 0.1213, 0.9126, 0.7031], ["Bi", "2a", 0.233, 0.4294, 0.3617], ["Bi", "2a", 0.2293, 0.4679, 0.1126], ["Bi", "2a", 0.27, 0.4143, 0.8533], ["Bi", "2a", 0.4081, 0.9193, 0.296], ["Bi", "2a", 0.427, 0.917, 0.5398], ["O", "2a", 0.0556, 0.366, 0.2788], ["O", "2a", 0.0803, 0.7049, 0.0875], ["O", "2a", 0.0828, 0.2025, 0.0931], ["O", "2a", 0.1403, 0.1549, 0.8092], ["O", "2a", 0.1375, 0.655, 0.8043], ["O", "2a", 0.1809, 0.3802, 0.9638], ["O", "2a", 0.2566, 0.165, 0.2574], ["O", "2a", 0.2546, 0.6803, 0.2597], ["O", "2a", 0.4239, 0.1557, 0.4192], ["O", "2a", 0.4252, 0.6768, 0.4197], ["I", "2a", 0.1015, 0.8878, 0.4383], ["I", "2a", 0.2753, 0.41, 0.615], ["I", "2a", 0.3775, 0.8998, 0.0437], ["I", "2a", 0.445, 0.9119, 0.7776]], "relaxed_in": "r²SCAN", "starting_structure": "a measured one from the Crystallography Open Database"}, "values": {"refractive_index_at_long_wavelengths": 2.48, "electronic_permittivity": 6.16, "refractive_index_at_589_nm": 2.68, "refractive_index_at_589_nm_by_polarisation": {"at 23° from a": 2.62, "at 33° from c": 2.7, "along b": 2.72}, "birefringence_at_long_wavelengths": 0.072, "birefringence_at_589_nm": 0.096, "abbe_number": null, "onset_of_direct_absorption_at_1_per_μm_eV": 2.71, "onset_above_band_gap_eV": 0.13, "onset_of_direct_absorption_at_10_per_μm_eV": 3.15, "direct_absorption_at_589_nm_per_μm": 0, "efficiency_of_an_ideal_solar_cell_0.5_μm_thick_by_direct_absorption_percent": 8.2}, "measured": ["The measured optical gap is 2.39 eV, from a Tauc plot for an indirect gap, at an unstated temperature, by diffuse reflectance, on a powder of nanosheets, taken here to be of the form with space group P2_1 (Yin et al., RSC Advances, 2019).", "A measured optical gap includes the effect of vibrations, which usually narrow it, by as much as 1 eV in the widest gaps. The exciton's binding lowers it too, and only some calculations include that. It can lie above a calculated one where the gap is indirect or forbidden, or where it is read from a Tauc plot, which depends on the kind of transition that is assumed."], "ground_state": {"method": "r²SCAN", "program": "dft", "energy_above_hull_meV_per_atom": 0, "magnetic_order": "none"}, "notes_on_the_results": {"notes": ["Every transition is moved up by 0.48 eV, which without the coupling would make the least direct gap 3.33 eV, as in HSE06. The coupling narrows r²SCAN's least direct gap by 0.67 eV, to 2.18 eV, which the shift makes 2.66 eV. It narrows r²SCAN's band gap by 0.62 eV, and the same change turns the 3.20 eV in HSE06 into 2.58 eV.", "Some polarisation reaches 1 per μm at 2.67 eV, and at 2.79 eV all of them do, a spread of 0.13 eV. The first polarisation lies at 44° from a and the last at 39° from a, 84° apart.", "Up to 10 eV, the mean ε₂, smoothed by 0.1 eV, has a peak of 7.7 at 5.0 eV.", "The mean index rises by 0.2145 from 656 to 486 nm, for an Abbe number of 7.8, which doesn't count, since the crystal absorbs at or near those wavelengths.", "Sunlight (AM1.5G) offers 5.3 mA/cm² above the band gap of 2.58 eV, of which a film 500 nm thick on a mirror, with no reflection at its front, absorbs 3.9 by direct transitions. With only the radiative loss of a perfect absorber with that gap, a film's efficiency would be 8.2%.", "Without the coupling, by the same functional and shift, absorption would reach 1 per μm at 3.46 eV, which is 0.26 eV above its band gap of 3.20 eV; the spread between polarisations would be 0.14 eV; the index at 589 nm would be 2.54; the Abbe number would be 13.7; a film's efficiency would be 1.5%.", "The remaining notes are on the crystal's structure and ground state.", "The ground state's band edges weren't searched for again with spin–orbit coupling, so its gap with that may be too wide.", "Without spin–orbit coupling, a wide gap in r²SCAN of an oxide of Bi is typically within about 10% of the measured edge of absorption."]}, "run_times": {"this_property": ["r²SCAN single point, 2 runs (44 atoms): 11 s (12 k-points) and 74 s (48 k-points) on 16 vCPUs.", "HSE06 single point with band energies (44 atoms, 8 k-points, bands at 5 k-points): 2.5 min on 32 vCPUs (Intel Xeon).", "r²SCAN+SOC single point with band energies (44 atoms, 12 k-points, with a search for the band edges over many further k-points): 76 s on 16 vCPUs (AMD EPYC).", "r²SCAN+SOC single point with independent-particle optics (44 atoms, 18 k-points, 144-point k-mesh for the optics, 860 bands): 18 min on 16 vCPUs (AMD EPYC).", "r²SCAN single point with independent-particle optics, 2 runs (44 atoms, 430 bands): 79 s (24 k-points, 12-point k-mesh for the optics, k·p interpolation between the k-points) and 5.9 min (18 k-points, 144-point k-mesh for the optics) on 16 vCPUs.", "Together these used 8.8 vCPU-hours."]}}